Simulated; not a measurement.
{"step": "AlH(CH3)2F* + RuF4* → Ru(CH3)F4* + AlH(CH3)F*", "face": "RuAl(100)", "about": "Part of a network of reactions for the thermal atomic layer deposition of RuAl on itself. The slab was cut from the crystal at rev-vdW-DF2's lattice (a = 2.993 Å), and is 8.8 Å thick, with its lowest 57% of atoms held and Al outermost. In rev-vdW-DF2 it had the lowest surface energy of 8 endings of 5 low-index faces that aren't polar, each in its smallest cell, at chemical potentials midway between those of the film's equilibria with its two neighbouring solids. In rev-vdW-DF2's tests of this slab with Cl, CO and an adatom, a finer k-mesh than the energies' moved an energy of adsorption by up to 0.02 eV (0.9%), a wider cell (where the site was the same) by 0.02 eV (0.9%), and more held layers by 0.02 eV (1.2%), where the percentages are of those energies' mean size.", "method": "Plane-wave PAW DFT in our DFT code. rev-vdW-DF2 made the structures and vibrations, from starts that learned potentials proposed, and r²SCAN+rVV10, optB88-vdW and RPBE are single points on those structures. optB88-vdW is close kin to rev-vdW-DF2, so their agreement shows little, and RPBE has no dispersion, so it binds large fragments too weakly. A star marks what is adsorbed. Each fragment is alone in its cell on a clean face, where a film that grows is crowded and rough. Energies are electronic, with no zero-point energy unless they say so. The slab is Al48Ru36, with its lowest 48 atoms held, in a cell of 1.07 nm² by 27.5 Å, with a dipole correction. Its k-mesh is 2×2 shifted for structures and 3×3 for energies, which are extrapolated from a Gaussian smearing of 0.2 eV. Each energy had a search for lower electronic states. rev-vdW-DF2's also tested for a magnet, and the other methods have spin only where it found one. Wavenumbers are with the slab held still, so by the reduced mass the stretch of a bond to one of its atoms is too low, by up to about half where that atom is much the lighter. Reactants and products are each at their lowest found, and apart, from runs that aren't among those timed here. Atoms count as bonded within 1.22 times the sum of their covalent radii plus 0.1 Å, and hollows of different stacking aren't told apart.", "search": "The learned potential PET-MAD began 18 scans and 40 guesses with the bonds half made, and refined the lowest, which it also tried at 24 other places. Another learned potential climbed from 32 copies of the lowest tops. DFT tried 2 of the lowest paths, and a lower one may exist. Moves between sites and conformers are taken to be faster than the step. One calculator jumped between all these structures, which is the likely cause of any warning on its trajectory's energy.", "known_errors": ["Against 15 barriers of small molecules on Ru, Rh, Ir and NiAl, derived from measurements (three are those of functionals that match molecular beams, one of them RPBE), the mean absolute error was 0.41 eV (46% of the mean size) in rev-vdW-DF2, 0.50 (55%) in r²SCAN+rVV10, 0.35 (39%) in optB88-vdW and 0.16 (18%) in RPBE. On average rev-vdW-DF2 put the 7 from the gas 0.56 eV (77%) too low, the 5 splittings on the surface 0.29 eV (31%) too low and the 3 recombinations 0.28 eV (22%) too high. In rev-vdW-DF2, 29 differences between them of over 0.2 eV (0.87 on average) were 58% off, and 86% had the right sign. So rev-vdW-DF2 missed our pass mark (0.2 eV and 25%, with differences under 50% off and 85% right in sign). RPBE met it. Trends between faces are barely tested. No measured case had a halogen, a precursor or a large ligand, or was on Mo or a silicide.", "In all 26 whole reactions that were checked against tabulated enthalpies (of metal halides, carbonyls and RuO₄), all four methods put the way from the gaseous precursor to the film too far uphill, by a mean 1.6 to 1.9 eV a molecule (47% to 57% of the mean size). Their spread doesn't show this error, and how it's shared among the steps is unknown.", "A random 162 steps were searched again on PET-MAD alone, about three times as hard and from another seed. In rev-vdW-DF2 its top was over 0.1 eV lower (about 14% of a typical barrier) in 24, and that much higher in 11. Only 10 of the lower ones were converged saddles that lead to the products, and those were at most 0.5 eV lower.", "As a test of the program alone, VASP made r²SCAN+rVV10 single points on the same structures for 1099 steps of smaller fragments without spin. Its barriers differed from our DFT code's by a mean 0.004 eV (0.6% of their mean size), and by at most 0.03."], "outcome": "The top is a saddle that was converged on DFT's forces, with a negative curvature along its mode. DFT relaxations from its two sides gave the structures before and after it. Those could stop at 0.05 eV/Å, so either may be a shelf and no true minimum.", "top_above_the_reactants_eV": {"rev-vdW-DF2": 1.46, "r²SCAN+rVV10": 1.57, "optB88-vdW": 1.39, "RPBE": 1.49, "range": "0.18 eV, 12% of their mean size (0.18 eV without RPBE)"}, "reaction_energy_eV": {"rev-vdW-DF2": 0.28, "r²SCAN+rVV10": 0.38, "optB88-vdW": 0.25, "RPBE": 0.08, "range": "0.30 eV, 121% of their mean size (0.13 eV without RPBE)", "signs": "agree"}, "rates": {"about": "By transition-state theory, at kT/h over the highest in free energy of the top and the two sides, with no tunnelling, diffusion or count of equivalent paths. Where two fragments meet, a constant is per site, and is to be multiplied by both coverages. The adsorbate's atoms vibrate harmonically on a rigid slab, with imaginary modes and those under 50 cm⁻¹ raised to that, which understates the entropy of what is loosely bound.", "°C": [200, 300, 400], "forward": {"rev-vdW-DF2_zero_point_change_to_the_top_eV": -0.01, "rev-vdW-DF2_prefactor_over_the_top_at_300_°C_per_s": "4.1e+12", "log10_rate_constant_per_s": {"rev-vdW-DF2": [-2.8, -0.1, 1.8], "r²SCAN+rVV10": [-4.1, -1.1, 0.9], "optB88-vdW": [-2.1, 0.5, 2.3], "RPBE": [-3.2, -0.4, 1.5], "range": [2.0, 1.6, 1.4], "range_without_RPBE": [2.0, 1.6, 1.4]}}, "backward": {"rev-vdW-DF2_zero_point_change_to_the_top_eV": -0.03, "rev-vdW-DF2_prefactor_over_the_top_at_300_°C_per_s": "1.1e+12", "log10_rate_constant_per_s": {"rev-vdW-DF2": [-0.1, 2.0, 3.5], "r²SCAN+rVV10": [-0.4, 1.8, 3.3], "optB88-vdW": [0.2, 2.3, 3.8], "RPBE": [-2.7, -0.1, 1.7], "range": [2.9, 2.4, 2.1], "range_without_RPBE": [0.6, 0.5, 0.5]}}}, "in_rev-vdW-DF2": {"apart": {"AlH(CH3)2F*": "Al to 4 Al and 1 Ru; C to 1 Al (×2); F to 1 Al; H to 1 Al", "RuF4*": "Ru to 4 Al and 1 Ru; F to 1 Al (×4)", "AlH(CH3)F*": "Al to 4 Al and 1 Ru; F to 1 Al; H to 1 Al", "Ru(CH3)F4*": "Ru to 4 Al; F to 1 Al (×4)"}, "along_the_path": {"before": {"eV_against_the_top_on_the_structures_mesh": -1.21, "parting_Al1–C6_Å": 1.95, "forming_C6–Ru12_Å": 4.33, "bonded": "F to 1 Al (×5); H to 1 Al; Ru to 4 Al and 1 Ru"}, "top": {"eV_against_the_top_on_the_structures_mesh": 0.0, "parting_Al1–C6_Å": 2.29, "forming_C6–Ru12_Å": 2.27, "bonded": "F to 1 Al (×5); H to 1 Al; Ru to 4 Al and 1 Ru"}, "after": {"eV_against_the_top_on_the_structures_mesh": -1.17, "parting_Al1–C6_Å": 3.62, "forming_C6–Ru12_Å": 2.06, "bonded": "Al to 2 Al; F to 1 Al (×5); H to 1 Al; Ru to 4 Al"}}, "at_the_top": {"bonds_to_the_slab_Å": {"F10–Al(s)": [1.93], "H11–Al(s)": [1.68], "Ru12–Al(s)": [2.61, 2.66, 2.92, 2.94], "Ru12–Ru(s)": [3.15], "F13–Al(s)": [1.95], "F14–Al(s)": [1.8], "F15–Al(s)": [1.81], "F16–Al(s)": [1.8]}, "own_bonds_Å": {"Al1–C2": 1.96, "Al1–C6": 2.29, "Al1–F10": 1.87, "Al1–H11": 1.87, "Al1–Ru12": 2.87, "C6–Ru12": 2.27, "Al1–F13": 1.93, "Ru12–F13": 2.19, "Ru12–F14": 2.11, "Ru12–F15": 2.14, "Ru12–F16": 2.1}, "bader_charge_e": -3.46, "bader_charges_e": {"Al1": 2.37, "C2": -0.68, "C6": -0.55, "F10": -0.95, "Ru12": 0.47, "F13": -0.9, "F14": -0.82, "F15": -0.83, "F16": -0.81}, "work_function_eV": {"clean": 3.36, "with_it": 4.31}, "d_band_centre_of_the_bonded_atoms_when_clean_eV": -1.24, "largest_move_of_a_slab_atom_Å": 0.21, "wavenumbers_cm-1": "249i 68 73 80 105 123 125 138 143 157 163 181 199 216 244 261 275 291 296 333 339 359 370 389 412 420 427 447 489 627 649 672 701 769 856 1144 1185 1378 1392 1406 1407 1614 2902 2930 2947 3001 3013 3016", "structure_Å": "Al1 0.00 0.00 2.84; C2 0.13 1.13 4.43; H3 -0.86 1.50 4.72; H4 0.55 0.60 5.30; H5 0.76 2.01 4.22; C6 -0.56 -1.89 4.00; H7 0.48 -1.88 4.38; H8 -0.87 -2.95 4.13; H9 -1.21 -1.31 4.67; F10 1.68 -0.05 2.02; H11 -0.21 1.56 1.82; Ru12 -1.13 -2.46 1.88; F13 -1.69 -0.34 1.96; F14 -0.83 -4.55 1.93; F15 -3.24 -2.80 1.96; F16 0.97 -2.55 1.80; Al(s) 2.25 0.12 0.19; Al(s) -0.17 1.80 0.15; Ru(s) -1.40 -2.77 -1.24; Al(s) -1.77 -0.66 0.04; Al(s) 0.71 -2.34 0.03; Al(s) -3.45 -3.12 0.20; Al(s) -0.95 -4.81 0.15"}}, "run_times": ["a search for a fragment's poses with the learned potential PET-MAD (95 atoms): 429 s on 16 vCPUs (AMD EPYC).", "a search for a step's saddles with the learned potential PET-MAD (100 atoms): 1,836 s on 16 vCPUs (AMD EPYC).", "rev-vdW-DF2 search for a saddle and its ends in our DFT code, with the learned potential PET-MAD choosing the steps (100 atoms): 807 s on 16 vCPUs (AMD EPYC).", "rev-vdW-DF2 relaxation of a slab in our DFT code (84 atoms): 28 s on 16 vCPUs (AMD EPYC).", "rev-vdW-DF2 single point on a slab in our DFT code, with a search for lower electronic states, 3 runs (84 to 100 atoms): 16 to 1,258 s each on 16 vCPUs (AMD EPYC, Intel Xeon).", "r²SCAN+rVV10 single point on a slab in our DFT code, with a search for lower electronic states, 2 runs (84 to 100 atoms): 105 to 171 s each on 16 vCPUs (AMD EPYC).", "optB88-vdW single point on a slab in our DFT code, with a search for lower electronic states, 2 runs (84 to 100 atoms): 30 to 82 s each on 16 vCPUs (AMD EPYC, Intel Xeon).", "RPBE single point on a slab in our DFT code, with a search for lower electronic states, 2 runs (84 to 100 atoms): 25 to 43 s each on 16 vCPUs (AMD EPYC).", "searches for saddles and their ends with a learned potential, and not DFT (100 atoms): 36 s on one shared H100.", "rev-vdW-DF2 force constants of an adsorbate by finite differences in our DFT code, 3 runs (100 atoms): 340 to 517 s each on 16 vCPUs (AMD EPYC)."]}